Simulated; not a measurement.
{"formula": "BaAuInSn2", "space_group": "Imm2", "property": "Mössbauer parameters", "of": {"nucleus": "197Au"}, "method": {"name": "r²SCAN", "program": "dft", "known_error": "Those of linear gold(I) were 11 to 38% too small, and those of square-planar gold(III) up to 1.9 mm/s off, most of all where the measured one is near zero."}, "notes": ["Spin–orbit coupling is left out, which can move the gradients at and beside Au, In and Sn. In our tests it moved some heavy elements' by next to nothing, and Bi's in Bi₂Se₃ by over half.", "Where the asymmetry is near 1, the signs and Vzz's axis say little.", "The line was fitted to shifts from −1.47 to +2.45 mm/s, so one outside that range may be further off."], "structure": {"cell": {"a": 4.902, "b": 5.038, "c": 11.487}, "sites": [["Ba", "2a", 0, 0, 0], ["Au", "2a", 0, 0, 0.3638], ["In", "2b", 0, 0.5, 0.2561], ["Sn", "2a", 0, 0, 0.6006], ["Sn", "2b", 0, 0.5, 0.7495]], "relaxed_in": "r²SCAN", "starting_structure": "a calculated one from the Alexandria database"}, "values": {"sites": {"Au": {"isomer_shift_mm_per_s": null, "quadrupole_splitting_mm_per_s": -0.33, "Vzz_1e21_V_per_m2": -2.82, "asymmetry": 0.85, "Vzz_axis": "along c (towards a neighbouring Sn)"}}}, "ground_state": {"method": "r²SCAN", "program": "dft", "energy_above_hull_meV_per_atom": 1, "magnetic_order": "none"}, "notes_on_the_results": {"notes": ["The parameters are for atoms at rest. Velocities are for the γ ray of 77.3 keV. The splitting has the sign of eQVzz, for the ground level's tabulated quadrupole moment Q of +547 mb (Stone, IAEA, INDC(NDS)-0833, 2021).", "At Au the isomer shift comes out as +2.73 mm/s.", "At Au, a coarser mesh of k-points changes the quadrupole splitting by 0.03 mm/s.", "By Löwdin's projections in the DFT code, Au's d orbitals hold 9.62 electrons, and dxy + dx²−y² − (dxz + dyz)/2 − dz² is −0.02, with z along the axis of Vzz. These counts move charge from anions to cations, so they compare only between sites with like neighbours, and to about 0.03 electron. A positive imbalance makes Vzz more positive, but uneven p orbitals, which aren't counted, often outweigh it.", "The isomer shift is against a source in Pt, from the density at the nucleus by a straight line that is fitted to the measured shifts of 12 sites. It misses those by nearly a fifth of their range, so the shift isn't given as a value."]}, "run_times": {"this_property": ["r²SCAN single point with electric field gradients (5 atoms, 3,087 k-points): 3.0 min on 4 vCPUs (Intel Xeon).", "r²SCAN single point with electric field gradients on a coarser k-mesh as a check (5 atoms, 1,600 k-points): 28 s on 4 vCPUs (Intel Xeon).", "r²SCAN single point (5 atoms, 600 k-points): 28 s on 4 vCPUs (AMD EPYC).", "Together these used 16 vCPU-minutes."]}}